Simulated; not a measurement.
{"formula": "Tl3PaBr7", "space_group": "Cm", "property": "refractive index and optical absorption", "method": {"name": "r²SCAN+rVV10 by independent particles, moved to HSE06's gap, without excitons, local fields, phonons or spin–orbit coupling", "program": "dft", "known_error": "We have no test on magnets, and in our tests on 54 other crystals with direct gaps over 1.2 eV, it missed the refractive index measured below the gap by 3% on average."}, "notes": ["Spin–orbit coupling, which is left out, splits a partly filled f shell, and may change the gap and this spectrum markedly.", "The onsets share the error of HSE06's gap. We have no test on such magnets, and in our tests on four magnetic dioxides of actinides HSE06 missed the measured gap by 0.3 eV on average.", "Coordinates of k are in the reciprocal axes of the conventional cell.", "The remaining notes are on the crystal's structure and ground state.", "Few compounds of Pa have been made, so a missing competing phase is likelier than usual.", "A partly filled 5f shell has several states in r²SCAN, and a calculation can end in one that is up to 0.1 eV per atom above the lowest, with another gap and another ranking of the magnetic orders.", "r²SCAN puts the filled 5f levels of protactinium too high and the empty ones too low, so the real gap may be much wider than r²SCAN's, as it was by 1.5 to 2 eV in our tests of three dioxides.", "The ground state's two gaps alone don't show whether spin–orbit coupling has inverted the bands.", "With spin–orbit coupling a gap in r²SCAN+rVV10 is usually too narrow, unless the bands are inverted, so it needn't be nearer the real one than the gap without.", "r²SCAN+rVV10 can choose the wrong magnetic order, or give one to a crystal that really has none."], "caution": "Some of these results are doubtful; see the notes after them.", "structure": {"cell": {"a": 11.242, "b": 9.681, "c": 8.924, "beta": 126.9}, "sites": [["Tl", "2a", 0, 0, 0], ["Tl", "4b", -0.0095, 0.2955, 0.3865], ["Pa", "2a", 0.4327, 0, 0.8311], ["Br", "2a", 0.1164, 0, 0.4635], ["Br", "2a", 0.2697, 0, -0.0255], ["Br", "2a", 0.6446, 0, 0.7596], ["Br", "4b", 0.1285, 0.3182, 0.1419], ["Br", "4b", 0.3717, 0.2708, 0.6592]], "relaxed_in": "r²SCAN+rVV10", "starting_structure": "a calculated one from the Alexandria database"}, "values": {"refractive_index_at_long_wavelengths": 1.95, "electronic_permittivity": 3.81, "refractive_index_at_589_nm": 2.0, "refractive_index_at_589_nm_by_polarisation": {"at 55° from a": 1.99, "at 18° from c": 1.99, "along b": 2.02}, "birefringence_at_long_wavelengths": 0.032, "birefringence_at_589_nm": 0.037, "abbe_number": 27, "onset_of_direct_absorption_at_1_per_μm_eV": 4.29, "onset_above_band_gap_eV": 1.19, "onset_of_direct_absorption_at_10_per_μm_eV": 5.29, "direct_absorption_at_589_nm_per_μm": 0, "efficiency_of_an_ideal_solar_cell_0.5_μm_thick_by_direct_absorption_percent": 0.7}, "ground_state": {"method": "r²SCAN+rVV10", "program": "dft", "energy_above_hull_meV_per_atom": 51, "magnetic_order": "ferromagnetic", "kind_of_order_is_decided_in_this_method": false}, "notes_on_the_results": {"notes": ["Every transition is moved up by 2.06 eV, which makes the least direct gap 3.11 eV, as in HSE06. That is also its band gap, to within 0.02 eV.", "The transition across r²SCAN+rVV10's least direct gap, at the zone-boundary point k = (0, 1, 0), is forbidden or nearly so: its Kane energy 2|p|²/m is under 0.01 eV. The first transition at that point whose mean Kane energy is 1 eV or more lies 3.01 eV higher.", "Direct absorption that is under 1 per μm, but can still matter in a thick piece, begins at the least direct gap of 3.11 eV.", "Some polarisation reaches 1 per μm at 3.16 eV, but from 3.29 to 4.20 eV none does, and only at 4.76 eV do they all. The first polarisation lies at 25° from c and the last along a, 77° apart. In between, the strongest absorption falls back to 0.00 per μm, at 3.94 eV.", "Up to 10 eV, the mean ε₂, smoothed by 0.1 eV, has a peak of 6.7 at 8.0 eV.", "Sunlight (AM1.5G) offers 1.4 mA/cm² above the band gap of 3.10 eV, of which a film 500 nm thick on a mirror, with no reflection at its front, absorbs 0.3. With only the radiative loss of a perfect absorber with that gap, a film's efficiency would be 0.7%. That is as uncertain as the absorption near the edge.", "The shift exceeds the gap that it corrects, so the strength of the absorption near the edge is uncertain. Where that absorption is strong, the index is uncertain too, even at long wavelengths. In a magnet one shift for all transitions is crude, and those within an ion's own shell, which colour many such crystals, are missing. With Tl and Pa, spin–orbit coupling could lower the edge by anything from almost nothing to about 1.2 eV, and no value from this spectrum is corrected for that. If p, d or f levels of Tl and Pa form a band edge, spin–orbit coupling mixes them, which can brighten a weak or forbidden transition, though not one that parity forbids, and can shrink the spread between polarisations. r²SCAN+rVV10 misplaces the f levels of Pa, so the transitions from or to them are unreliable.", "A weaker band lies below the main absorption, and the onset at 1 per μm may be either's.", "The remaining notes are on the crystal's structure and ground state.", "The ground state's moments on protactinium are the spins alone, without the orbital moments that spin–orbit coupling brings. The real moments on protactinium, and their order, may be quite different, or they may vanish.", "The magnetic order is undecided, since the lowest states are too close to rank with confidence. The spins lie 7.4 Å or more apart and hardly couple, so they would be paramagnetic at all but the lowest temperatures."]}, "run_times": {"this_property": ["HSE06 single point with band energies, 2 runs (11 atoms, 3×3×3 k-mesh, bands at 6 k-points, spin-polarised): 7.8 to 7.9 min each on 16 vCPUs (Intel Xeon).", "PBEsol+U single point, 2 runs (11 atoms, 9 k-points, spin-polarised): 20 to 56 s each on 4 vCPUs (Intel Xeon).", "PBEsol+U search for the lowest filling of the orbitals (11 atoms, 9 k-points, spin-polarised, light settings): 54 s on 4 vCPUs (Intel Xeon).", "r²SCAN+rVV10 single point with independent-particle optics, 2 runs (11 atoms, 128 k-points, spin-polarised): 2.2 min (1 k-point for the optics, 31 empty bands) and 12 min (79 empty bands, k·p interpolation between the k-points) on 16 vCPUs (Intel Xeon).", "Together these used 8.1 vCPU-hours."]}}